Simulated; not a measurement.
{"formula": "Li2(BF4)F", "space_group": "I4_1/amd", "property": "elastic stiffness", "method": {"name": "r²SCAN, from the stresses under strains of about 1% with the atoms relaxed, at 0 K", "program": "dft", "known_error": "In our tests of r²SCAN on semiconductors and insulators without moments, the bulk modulus was typically 6% from the measured one (167 crystals), and the shear modulus 4%, mostly too high (57)."}, "notes": ["The constants are the independent ones, in Voigt's notation, with x along a and y in the plane of a and b.", "The first three moduli are a polycrystal's, as Hill's means of Reuss's and Voigt's bounds, and they give the sound speeds and the Debye temperature. The hydrostatic bulk modulus is a single crystal's, in the limit of zero pressure. The minimum conductivity is Cahill's estimate of what vibrations alone would carry in the same solid fully disordered, at high temperature, and isn't the crystal's.", "An elastically stable crystal can still have unstable vibrations.", "The remaining notes are on the crystal's structure and ground state.", "The gap of a halide in r²SCAN is typically 25 to 35% too narrow, by our tests."], "values": {"bulk_modulus_GPa": 52.8, "shear_modulus_GPa": 29.8, "young_modulus_GPa": 75.3, "poisson_ratio": 0.26, "elastically_stable": true, "elastic_constants_GPa": {"C11": 91.8, "C12": 25.1, "C13": 36.2, "C33": 98.9, "C44": 32.3, "C66": 24.0}, "density_g_per_cm3": 2.51, "hydrostatic_bulk_modulus_GPa": 52.6, "bulk_modulus_bounds_GPa": [52.6, 53.1], "shear_modulus_bounds_GPa": [29.6, 30.1], "universal_anisotropy_index": 0.09, "bulk_over_shear_modulus": 1.77, "young_moduli_along_x_y_z_GPa": [76.8, 76.8, 76.5], "linear_compressibilities_along_x_y_z_per_TPa": [7.01, 7.01, 4.98], "longitudinal_sound_speed_km_per_s": 6.07, "transverse_sound_speed_km_per_s": 3.45, "mean_sound_speed_km_per_s": 3.83, "debye_temperature_K": 531, "minimum_lattice_thermal_conductivity_W_per_m_K": 1.6}, "structure": {"origin_choice": 2, "cell": {"a": 5.171, "c": 11.841}, "sites": [["Li", "8c", 0, 0, 0], ["B", "4b", 0, 0.25, 0.375], ["F", "4a", 0, 0.75, 0.125], ["F", "16h", 0, 0.0275, 0.3079]], "relaxed_in": "r²SCAN", "starting_structure": "a calculated one from the Materials Project"}, "ground_state": {"method": "r²SCAN", "program": "dft", "energy_above_hull_meV_per_atom": 29, "magnetic_order": "none"}, "run_times": {"this_property": ["r²SCAN relaxation in a fixed cell for the elastic constants, 5 runs (16 atoms, 147 k-points): from 6 s (1 step) to 15 s (6 steps) on 16 vCPUs (AMD EPYC), summing to 49 s."]}}